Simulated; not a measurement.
{"formula": "Mn2SiO4", "space_group": "Pnma", "property": "sound speeds, the Debye temperature, and rough estimates of the thermal conductivity", "method": {"name": "Christoffel's equation for sound, starting from the crystal as relaxed in MS2", "program": "VASP 6.6.1", "run_in": "MS2", "by_quantity": ["Debye temperature, longitudinal speed of sound, transverse speed of sound: MS2, from the elastic constants"], "in_general": "The elastic constants, from strained cells in the ground state's own method, give the speeds and the Debye temperature. Cahill's model gives the conductivity of a glass, and Slack's formula a rough one for the crystal, with no scattering calculated and the anharmonicity guessed from Poisson's ratio. In our test on 51 measured crystals, with r²SCAN's elastic constants, Slack's was typically off by a factor of 2.6, either way. The ground state's own program gives the stresses. Our own scripts fit the elastic constants to them, and apply the published formulas."}, "structure": {"cell": {"a": 10.524, "b": 6.25, "c": 4.884}, "sites": [["Mn", "4a", 0, 0, 0], ["Mn", "4c", 0.2184, 0.25, 0.4838], ["Si", "4c", 0.4029, 0.25, 0.9261], ["O", "4c", 0.0475, 0.25, 0.7109], ["O", "4c", 0.4056, 0.25, 0.2583], ["O", "8d", 0.1648, 0.5406, 0.2849]], "relaxed_in": "MS2", "starting_structure": "a measured one from the Crystallography Open Database"}, "values": {"longitudinal_sound_speed_of_a_polycrystal_in_km/s": 6.78, "shear_sound_speed_of_a_polycrystal_in_km/s": 3.38, "Debye_mean_of_the_sound_speeds_in_km/s": 3.77, "highest_sound_speed_in_any_direction_in_km/s": 7.65, "lowest_sound_speed_in_any_direction_in_km/s": 3.01, "acoustic_impedance_of_a_polycrystal_in_MRayl": 28.3, "Debye_temperature_from_the_elastic_constants_in_K": 497, "least_lattice_thermal_conductivity_at_300_K_by_Cahill's_model_in_W/(m_K)": 1.21, "lattice_thermal_conductivity_at_300_K_by_Slack's_formula_in_W/(m_K)": 2.2}, "notes_on_the_results": {"notes": ["Sound, from the elastic constants by VASP's MS2: in a polycrystal 6.78 km/s lengthwise and 3.38 in shear, from a bulk modulus of 129 GPa, a shear modulus of 47.6 GPa and a density of 4.18 g/cm³. Its acoustic impedance is 28.3 MRayl.", "The three waves' speeds in km/s are 6.15, 3.43 and 3.01 along a; 7.08, 3.34 and 3.01 along b; 7.65, 3.43 and 3.34 along c. Over all directions they range from 3.01 to 7.65.", "Debye temperature: 497 K, from a mean speed of 3.77 km/s, which is over the single crystal's directions and weights the slowest waves most.", "Cahill's model gives 1.21 W/(m K) at 300 K for the conductivity that its lattice would have as a glass, which is roughly the least that it could have.", "Slack's formula gives 2.2 W/(m K) at 300 K, for 28 atoms in the primitive cell and a Grüneisen parameter of 2.02, which is only guessed from Poisson's ratio, 0.34. No scattering of phonons was calculated."]}, "run_times": {"this_calculation": ["The learned potential PET-OMat, finite-difference Hessian to precondition DFT's relaxation, 7 runs (28 atoms): 16 to 18 s each on 4 vCPUs (AMD EPYC), summing to 2.0 min.", "VASP, MS2 relaxation in a fixed cell for the elastic constants, 7 runs (28 atoms, 60 k-points, spin-polarised): from 17 min (2 steps) to 43 min (6 steps) on 32 vCPUs, summing to 3.1 h.", "Together these used 99 vCPU-hours."]}}